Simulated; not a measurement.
{"formula": "Zn4SeS3", "space_group": "P-43m", "property": "a dopant's or impurity's charge states, levels and formation energy", "of": {"defect": "interstitial Na"}, "series": ["Guests between the atoms in Zn4SeS3 (P-43m)", "Na between the atoms in different crystals"], "results": {"r²SCAN": {"method": {"name": "r²SCAN supercell at one k-point, searched from several starting structures in PBEsol, corrected for its size, and set against HSE06's band edges, with the energies of the states that are stable or nearly so from a larger supercell of 96 atoms", "program": "VASP 6.6.1 for the supercells and the alignment of the band edges, and our DFT code for the host's permittivities, gap in HSE06 and competing phases, with our own scripts for the search, the relaxations and the size correction", "known_error": "As it's run here, against 10 measured levels of interstitials (all in Si or Ge), this method was 0.08 eV off on average, or 7% of the gap (18% at worst), where guessing mid-gap is 27% off. Any that it didn't find in the gap (2) count as at its edge. That passed our mark. The tests of the method as it's run here weren't blind: the calculation, and our rules for which values count, were refined after results on those cases had been seen, though nothing was fitted to them. Formation energies were checked only for 8 interstitial 3d metals in Si, and were 0.43 eV (16%) from measured ones on average, and mostly too low.", "formation_energies": "They are VASP's, all raised by 0.04 eV, which is our DFT code's difference from it on single points at a charge of +1, each with its own elements. That is because VASP's PAW files here are lighter."}, "values": {"host_band_gap_in_HSE06_eV": 3.03, "stable_charges": [1, 0], "transition_levels": [{"charges": "+1/0", "rests_on": "a hydrogen-like model with r²SCAN's band mass", "above_valence_band_eV": 3.0, "below_conduction_band_eV": 0.03, "kind": "shallow donor"}], "formation_energy_with_fermi_level_at_valence_band_top_eV": {"+1": -0.34, "0": 2.66, "-1": 5.75}, "formation_energy_with_fermi_level_in_mid_gap_eV": 1.18, "growth_for_these_energies": {"favours_the_defect": "most", "chemical_potentials_from_elements_at_0_K_eV": {"Na": -1.11}, "in_equilibrium_with": ["the phases into which the crystal would decompose, in its place", "solid NaZn₁₃ from the Materials Project", "solid ZnSe from the Materials Project", "solid Na₄Zn₃Se₅ from the Materials Project"]}}, "bader_charges": {"method": "Bader's partition of r²SCAN's density in our DFT code, on VASP's structures and spins, in units of e. They are usually much smaller than formal charges.", "by_the_cell's_charge": {"+1": {"guest": 0.81, "nearest_neighbours": [{"element": "Zn", "count": 4, "mean_charge": 0.9, "in_the_perfect_crystal": 0.93}, {"element": "Se", "count": 2, "mean_charge": -0.88, "in_the_perfect_crystal": -0.84}, {"element": "S", "count": 4, "mean_charge": -1.0, "in_the_perfect_crystal": -0.97}]}}}, "second_code": {"method": "Our DFT code repeated the stable states in r²SCAN as single points on VASP's structures and spins, with its own PAW files and its own energies of the elements. It then searched each for a lower electronic state, with the spin free and the atoms held. The structures, the band edges, any change in a larger supercell and any hydrogen-like estimate are taken from the first calculation, so those aren't checked.", "formation_energy_from_the_elements_in_mid_gap": {"VASP_eV": 0.03, "dft_eV": 0.06}, "search_by_charge": {"+1": "It found no state more than 0.05 eV lower."}}}, "HSE06": {"method": {"name": "HSE06 supercell at one k-point, with the atoms relaxed from where r²SCAN left them after a search in PBEsol, and corrected for its size, with r²SCAN's changes of energy in a larger supercell of 96 atoms", "program": "Our DFT code, after the semilocal runs in VASP 6.6.1, with our own scripts for the search, the relaxations and the size correction", "known_error": "As it's run here, against 9 measured levels of interstitials (all in Si or Ge), this method was 0.13 eV off on average, or 12% of the gap (28% at worst), where guessing mid-gap is 26% off. Any that it didn't find in the gap (2) count as at its edge. That missed our pass mark, since it lacked over a fifth of the levels. It gave no value for 1 more. The tests of the method as it's run here weren't blind: the calculation, and our rules for which values count, were refined after results on those cases had been seen, though nothing was fitted to them."}, "values": {"host_band_gap_eV": 3.03, "stable_charges": [1, 0], "transition_levels": [{"charges": "+1/0", "rests_on": "a hydrogen-like model with r²SCAN's band mass", "above_valence_band_eV": 3.0, "below_conduction_band_eV": 0.03, "kind": "shallow donor"}]}}, "DD-RSH-CAM": {"method": {"name": "DD-RSH-CAM supercell at one k-point, with the atoms relaxed from where r²SCAN left them after a search in PBEsol, and corrected for its size, with r²SCAN's changes of energy in a larger supercell of 96 atoms", "program": "Our DFT code, after the semilocal runs in VASP 6.6.1, with our own scripts for the search, the relaxations and the size correction", "known_error": "As it's run here, against 9 measured levels of interstitials (all in Si or Ge), this method was 0.23 eV off on average, or 20% of the gap (54% at worst), and mostly too high, where guessing mid-gap is 26% off. Any that it didn't find in the gap (2) count as at its edge. That missed our pass mark, since it lacked over a fifth of the levels. It gave no value for 1 more. The tests of the method as it's run here weren't blind: the calculation, and our rules for which values count, were refined after results on those cases had been seen, though nothing was fitted to them."}, "values": {"host_band_gap_eV": 3.71, "stable_charges": null, "transition_levels": null}}}, "agreement": "The functionals r²SCAN and HSE06 agree that this defect can turn positive (a donor level), and that it is stable at a charge of +1 and 0. A level counts here however deep it is, and needn't dope the crystal. The defect has no settled list of charges in DD-RSH-CAM. The one level that can be compared is (+1/0): r²SCAN and HSE06 make it shallow by the same hydrogen-like model, and differ by under 1% of the gap. Levels that aren't settled in DD-RSH-CAM are left out of this comparison, and may differ more. These results aren't independent: the hybrids start from r²SCAN's structures and spins, or from each other's, and try no other charge, and r²SCAN takes HSE06's band edges.", "formation_energy_from_the_elements_in_mid_gap": {"about": "The guest comes from its element at 0 K, and any atom that it replaces returns to its own, so no compound limits their chemical potentials. The Fermi level is in the middle of HSE06's gap, and each method has its own lowest charge there. The elements have r²SCAN's structures and magnetic orders in each method, but for weak moments and moves worth under 0.05 eV, and any change that r²SCAN found in a larger supercell is added in each. Unless it's noted otherwise, the r²SCAN and rev-vdW-DF2 values are VASP's, shifted by our DFT code's difference from it on single points in r²SCAN. The HSE06 value comes from the same code and supercells as its levels, with no dispersion forces. The rev-vdW-DF2 value comes from single points in VASP on r²SCAN's structures and spins, at each charge within 0.5 eV of the lowest in r²SCAN. HSE06's and rev-vdW-DF2's formation energies haven't been checked against measurements.", "r²SCAN": {"program": "VASP, shifted towards our DFT code", "charge": 1, "energy_eV": 0.06}, "HSE06": {"program": "our DFT code", "charge": 1, "energy_eV": 0.25, "by_charge_with_fermi_level_at_valence_band_top_eV": {"+1": -1.26}}, "rev-vdW-DF2": {"program": "VASP, shifted towards our DFT code", "charge": 1, "energy_eV": 0.23}, "agreement": {"on_the_sign": "too near zero to tell", "spread_eV": 0.19, "spread_as_percent_of_the_mean_size": 106}}, "explaining_quantities": {"about": "These are for the first supercell, and the charges that came out stable, except those whose energy is only an estimate. Each functional relaxes from the last one's structure, and stops once it's predicted to gain under 8 meV more (16 in r²SCAN, after its first step), so distances may be a few hundredths of an Å off its own minimum, or still the last one's. One k-point can split bonds that should be equal, by as much as 6% for a soft centre in a narrow gap, and so a splitting of that size doesn't show a real distortion. A guest's move off its site may be false too. Orbitals are Kohn–Sham ones at the supercell's one k-point, which misses the band edges, and count from that functional's own valence-band top with no correction for the cell's charge, so they aren't transition levels. The nearest atoms needn't all be bonded.", "host_band_edges_on_r²SCAN's_structure_with_the_mean_potentials_aligned": {"r²SCAN": {"valence_band_top_eV": 0.0, "conduction_band_bottom_eV": 2.4}, "HSE06": {"valence_band_top_eV": -0.42, "conduction_band_bottom_eV": 2.62}}, "host_static_permittivity_in_r²SCAN_principal_values": [8.8, 8.8, 8.8], "r²SCAN": {"moments_and_shares": "within VASP's atomic spheres", "by_charge": {"+1": {"no_atom_moved_in_this_functional": true, "nearest_atoms_Å": {"Zn": [2.62, 2.62, 2.62, 2.63], "S": [2.71, 2.71, 2.72, 2.72], "Se": [2.76, 2.76]}, "largest_move_of_a_host_atom_Å": 0.24, "the_cell's_moment_μB": 0, "highest_filled_orbital": {"eV": -0.54, "percent_on_the_guest": 0}, "lowest_empty_orbital": {"eV": 3.51, "percent_on_the_guest": 0}}}}, "HSE06": {"moments_and_shares": "Hirshfeld's and Voronoi's, in our DFT code", "by_charge": {"+1": {"nearest_atoms_Å": {"Zn": [2.62, 2.62, 2.63, 2.63], "S": [2.7, 2.7, 2.7, 2.71], "Se": [2.74, 2.75]}, "largest_move_of_a_host_atom_Å": 0.24, "the_cell's_moment_μB": 0, "highest_filled_orbital": {"eV": -0.57, "percent_on_the_guest": 0}, "lowest_empty_orbital": {"eV": 4.21, "percent_on_the_guest": 0}}}}, "DD-RSH-CAM": {"moments_and_shares": "Hirshfeld's and Voronoi's, in our DFT code", "by_charge": {"+1": {"is_settled": false, "nearest_atoms_Å": {"Zn": [2.62, 2.62, 2.63, 2.63], "S": [2.69, 2.7, 2.7, 2.71], "Se": [2.74, 2.75]}, "largest_move_of_a_host_atom_Å": 0.24, "the_cell's_moment_μB": 0, "highest_filled_orbital": {"eV": -0.55, "percent_on_the_guest": 0}, "lowest_empty_orbital": {"eV": 4.87, "percent_on_the_guest": 0}}, "-1": {"is_settled": false, "nearest_atoms_Å": {"S": [2.6, 2.65, 2.88, 2.94], "Se": [2.63, 2.89], "Zn": [2.73, 2.74, 2.75, 2.84]}, "largest_move_of_a_host_atom_Å": 1.25, "the_cell's_moment_μB": 0, "highest_filled_orbital": {"eV": 2.35, "percent_on_the_guest": 0}, "lowest_empty_orbital": {"eV": 5.15, "percent_on_the_guest": 0}}}}}, "structure": {"host": {"relaxed_in": "r²SCAN", "relaxed_by": "our DFT code", "cell": {"a": 5.459}, "sites": [["Zn", "4e", 0.2564, 0.2564, 0.2564], ["Se", "1a", 0, 0, 0], ["S", "3c", 0, 0.5, 0.5]], "starting_structure": "an ordered model of a disordered alloy, made by putting other elements into a structure from the Materials Project or the Crystallography Open Database and relaxing it with the learned potential PET-OMat"}, "defect_in_r²SCAN": {"supercell_vectors_Å": [[-5.459, -5.459, 5.459], [-5.459, 5.459, 5.459], [-5.459, 0.0, -10.918]], "the_16_nearest_atoms_from_the_guest_by_charge_Å": {"+1": [["Zn", 1.48, 1.54, -1.53], ["Zn", -1.48, 1.54, 1.52], ["Zn", 1.49, -1.52, 1.53], ["Zn", -1.5, -1.52, -1.53], ["S", 0.0, -2.71, 0.0], ["S", 0.02, 0.02, 2.71], ["S", -0.02, 0.02, -2.72], ["S", 0.0, 2.72, 0.0], ["Se", 2.76, 0.02, 0.01], ["Se", -2.76, 0.02, -0.01], ["Zn", 1.3, -1.36, -4.06], ["Zn", -1.3, -1.36, 4.06], ["Zn", -1.34, 4.05, -1.4], ["Zn", 1.3, -4.08, -1.38], ["Zn", -1.31, -4.08, 1.38], ["Zn", 1.34, 4.06, 1.4]]}}}, "notes": {"on all the methods": ["Charges from +1 to −1 were calculated, in a supercell of 48 atoms whose images lie 9.5 Å apart. There, at one mean-value k-point, away from Γ, VASP relaxed 92 defect structures with PBEsol, and then, with r²SCAN, the best at each charge that the defect held. A relaxation stops, often at its first step in the second functional, once it is predicted to gain under 4 meV more in the first or 8 meV in the second (16 after its first step), and that gain is counted. One that runs out of steps may have up to 50 meV left. The size correction (after Kumagai and Oba) uses a static permittivity of 8.8. Of the structures in PBEsol, 72 began from random places, at charges of +1, 0 and −1. An earlier best structure at each such charge was also relaxed further in PBEsol, towards a tolerance of 0.2 meV. Where PBEsol left other forms near the best there, the lowest few were relaxed in r²SCAN too. Last, two in PBEsol began from the best structure of a nearby charge. That stage found no clearly lower state that is counted.", "Only its likeliest places and some random ones were calculated, so a lower one may have been missed.", "A guest that takes a host atom's site, and leaves that atom between the others, can count as this defect too, but the search often misses such forms. The values aren't compared with those of the two as separate defects, which may cost less.", "Only the nearest neighbours are listed, so longer bonds may be left out.", "Every value leaves out spin–orbit coupling, which in r²SCAN narrows the host's gap by 0.05 eV (2%).", "The host was relaxed with its symmetry kept. On a coarser k-mesh that both codes took, VASP's gap with the supercell's PAW files differs from our DFT code's in HSE06 by −0.020 eV (−0.7%), and in DD-RSH-CAM by −0.018 eV (−0.5%).", "DD-RSH-CAM's share of exact exchange comes from the electronic permittivity in r²SCAN, and wasn't made self-consistent. Fitted to the screening in the random-phase approximation on r²SCAN's bands, its inverse range is 1.28 Å⁻¹.", "The search can still miss a lower structure. In 91 settled defects of a random sample, twelve further random starting structures at each charge that they held lowered the least energy at some Fermi level by over 0.1 eV in 11, in r²SCAN's first supercell. The median of those falls was 0.4 eV (17% of the gap), and the largest 1.9 eV. Counting unstable charges too, 27 of 424 states fell by over 0.1 eV. This record's search had one more round than was tested there, and how often that still misses a structure wasn't measured.", "To scale any error here, 0.1 eV is 3.3% of this crystal's gap in HSE06. The tests and other runs of ours that the methods' notes cite mostly used earlier builds of the programs."], "on r²SCAN": ["Aligned by the mean electrostatic potential, HSE06's valence-band top lies 0.42 eV below r²SCAN's, and its conduction-band bottom 0.22 eV above r²SCAN's, whose gap is 2.40 eV with the supercell's settings. Unless it is said below, a deep level stays put while those edges move, so its depth changes by that edge's shift.", "With r²SCAN, VASP also relaxed the states that are stable or nearly so in a larger supercell, of 96 atoms whose images lie 13.4 Å apart, and corrected them likewise. That changed their energies by +0.01 eV at +1, −0.05 eV at 0 and −0.10 eV at −1. The results include those changes, while the structures are the first cell's. Any other charge takes the change of the nearest one that was repeated. Counting from the valence-band top, the first cell alone gave (+1/0) shallow, about 0.034 eV from the conduction-band bottom by a hydrogen-like model.", "The level (+1/0) is shallow: no deeper state of its electron was found by a search that began in PBEsol, and a hydrogen-like model with a calculated band mass of 0.19 free-electron masses binds it by roughly 0.034 eV. No negative state was found to be stable in the gap (though the crossing (+1/−1) lies only 0.01 eV inside the conduction band).", "At a charge of +1, it has 4 Zn at 2.62 Å, 4 S at 2.72 Å and 2 Se at 2.76 Å.", "At a charge of −1 it or the atoms near it can rearrange, but the best such structure that was found misses being stable by 0.06 eV where it comes nearest: it has 4 S at 2.61 to 2.96 Å, 2 Se at 2.64 to 2.91 Å and 4 Zn at 2.73 to 2.90 Å, and one Zn atom has moved 1.4 Å away from it.", "These energies put the crystal 8 meV per atom above its competing phases of other formulas, which is within the functional's error, so it is taken as level with them, which narrows the chemical potentials' range or fixes them. From its element at 0 K, whatever else that would form, it costs 1.11 eV less.", "At a charge of −1 at least one starting structure didn't settle, or moved atoms too far out for this cell, and is left out.", "With the Fermi level less than 0.34 eV above the valence-band top its energy is below zero, so it would form until it had pushed the Fermi level back.", "HSE06 often makes so wide a gap too narrow, by a few tenths of an eV or, in the widest, by over 2 eV, so levels may lie further from one edge or both than is given, and one just inside the true gap may be missed. The edges' error also passes into the formation energies of charged states, and of those with a shallow or localised carrier.", "The chemical potentials rest on energies at 0 K in r²SCAN, by our DFT code, of the elements, the host and any competing phases, each relaxed within its symmetry and searched for lower magnetic states in small cells. Those phases were picked from lists of known and predicted crystals by earlier calculations and learned potentials' estimates, so one may have been missed. Unmeasured cells that seem to be only the host with a little of the guest weren't counted.", "The potentials depend on a compound of which our lists have no measured structure. If it isn't really so stable, the defect would usually cost less."], "on HSE06": ["Our DFT code then relaxed the perfect cell and three of the defect's structures in HSE06, on the same lattice. The perfect cell's atoms hardly moved. The valence-band top and the gap of 3.03 eV are HSE06's by our DFT code for the crystal's own cell, whose atoms were relaxed likewise, but on a k-mesh and with its symmetry kept. That hardly changed the gap.", "At each structure's end our DFT code searched for a lower electronic state, with the net spin free. The atoms were held in that search, so it can miss a state that is lower only once they have moved. For the states that count it found none more than 0.03 eV lower.", "With r²SCAN, VASP also relaxed the states that are stable or nearly so in a larger supercell, of 96 atoms whose images lie 13.4 Å apart, and corrected them likewise. That changed their energies by +0.01 eV at +1, −0.05 eV at 0 and −0.10 eV at −1. HSE06 wasn't run in that cell, and its energies at those charges are given the same changes. Any other charge takes the change of the nearest one that was repeated.", "As the Fermi level rises through the gap, the defect's charge goes from +1 to 0. (+1/0) is shallow: no deeper state of its electron was found, and a hydrogen-like model with a calculated band mass of 0.19 free-electron masses binds it by roughly 0.034 eV. No negative state was found to be stable in the gap (though the crossing (+1/−1) lies only 0.13 eV inside the conduction band).", "Counting from the valence-band top, the study from r²SCAN's energies, in the same gap, has (+1/0) shallow, about 0.034 eV from the conduction-band bottom by a hydrogen-like model.", "At a charge of +1, it has 4 Zn at 2.63 Å, 4 S at 2.70 Å and 2 Se at 2.74 Å.", "At a charge of −1 it can rearrange, but the best such structure that was found misses being stable by 0.29 eV where it comes nearest: it has 4 S at 2.61 to 2.96 Å, 2 Se at 2.63 to 2.90 Å and 4 Zn at 2.74 to 2.87 Å, and one Zn atom has moved 1.3 Å away from it.", "The defect's own relaxation in HSE06 gained 0.00 eV at +1, 0.01 eV at 0 and 0.01 eV at −1.", "At a charge of −1 at least one starting structure didn't settle, or moved atoms too far out for this cell, and is left out.", "A shallow level's depth isn't the hybrid's own, since the model takes the mass and permittivity that the study in r²SCAN used. HSE06 often makes so wide a gap too narrow, by a few tenths of an eV or, in the widest, by over 2 eV, so levels may lie further from one edge or both than is given, and one just inside the true gap may be missed."], "on DD-RSH-CAM": ["Our DFT code then relaxed the perfect cell and three of the defect's structures in DD-RSH-CAM, on the same lattice. The perfect cell's atoms hardly moved. The valence-band top and the gap of 3.71 eV are DD-RSH-CAM's by our DFT code for the crystal's own cell, whose atoms were relaxed likewise, but on a k-mesh and with its symmetry kept. That widened the gap by 0.01 eV. DD-RSH-CAM's share of exact exchange falls from 100% at short range to 18% at long range, which is the inverse of the crystal's electronic permittivity, and is half way between at 0.4 Å.", "A charge more negative than 0 would be unusual for this defect, and isn't counted.", "At each structure's end our DFT code searched for a lower electronic state, with the net spin free. The atoms were held in that search, so it can miss a state that is lower only once they have moved. For the states that count it found none more than 0.03 eV lower.", "With r²SCAN, VASP also relaxed the states that are stable or nearly so in a larger supercell, of 96 atoms whose images lie 13.4 Å apart, and corrected them likewise. That changed their energies by +0.01 eV at +1, −0.05 eV at 0 and −0.10 eV at −1. DD-RSH-CAM wasn't run in that cell, and its energies at those charges are given the same changes. Any other charge takes the change of the nearest one that was repeated.", "As the Fermi level rises through the gap, the defect's charge seems to go from +1 to −1. (+1/−1) isn't settled, and came out 3.66 eV above the valence-band top and 0.04 eV below the conduction-band bottom. It takes more than one electron at once, but there the charge 0 lies 0.01 eV higher by a hydrogen-like estimate, so near that a negative U isn't shown.", "Counting from the valence-band top, the study from r²SCAN's energies, in HSE06's gap of 3.0 eV, has (+1/0) shallow, about 0.034 eV from the conduction-band bottom by a hydrogen-like model.", "At a charge of +1, it has 4 Zn at 2.62 Å, 4 S at 2.70 Å and 2 Se at 2.74 Å. At a charge of −1, it has 4 S at 2.60 to 2.94 Å, 2 Se at 2.63 to 2.89 Å and 4 Zn at 2.73 to 2.84 Å, and one Zn atom has moved 1.3 Å away from it.", "The defect's own relaxation in DD-RSH-CAM gained 0.01 eV at +1, 0.03 eV at 0 and 0.06 eV at −1.", "At a charge of −1 at least one starting structure didn't settle, or moved atoms too far out for this cell, and is left out. At a charge of −1 the defect has more electrons than its kind usually holds. The extra electrons may be trapped on the host's atoms beside it, and no run shows whether they would be lower if trapped far away."]}, "run_times": ["HSE06 single point, with a search for lower states, in our DFT code (48 atoms): 111 s on 8 vCPUs (AMD EPYC).", "HSE06 relaxation, with a search for lower states, in our DFT code, 4 runs (48 to 49 atoms): 55 to 177 s each on 8 vCPUs (AMD EPYC, Intel Xeon).", "HSE06 band edges of the host in our DFT code (8 atoms): 5 s on 16 vCPUs (AMD EPYC).", "HSE06 relaxation of the host's own cell in our DFT code (8 atoms): 12 s on 8 vCPUs (AMD EPYC).", "HSE06 band edges of the host in our DFT code (8 atoms): 9 s on 8 vCPUs (AMD EPYC).", "DD-RSH-CAM single point, with a search for lower states, in our DFT code (48 atoms): 128 s on 8 vCPUs (AMD EPYC).", "DD-RSH-CAM relaxation, with a search for lower states, in our DFT code, 4 runs (48 to 49 atoms): 63 to 636 s each on 8 vCPUs (AMD EPYC, Intel Xeon).", "DD-RSH-CAM band edges of the host in our DFT code (8 atoms): 8 s on 16 vCPUs (AMD EPYC).", "DD-RSH-CAM relaxation of the host's own cell in our DFT code (8 atoms): 11 s on 8 vCPUs (AMD EPYC).", "DD-RSH-CAM band edges of the host in our DFT code (8 atoms): 12 s on 8 vCPUs (AMD EPYC).", "HSE06 single point of a reference in our DFT code (1 atoms): 14 s on 8 vCPUs (AMD EPYC).", "r²SCAN single point, with a search for lower states, in our DFT code, 2 runs (48 to 49 atoms): 27 to 29 s each on 8 vCPUs (AMD EPYC).", "r²SCAN single point of a reference in our DFT code (1 atoms): 3 s on 8 vCPUs (AMD EPYC)."]}